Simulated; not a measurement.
{"material": "amorphous SiO₂/largely crystalline HfO₂ with an oxide layer of 50% Sc and 50% Zr", "family": "dipole layers between amorphous silica and largely crystalline hafnia", "design": {"dopant": "Sc", "codopant": "Zr", "share": 50}, "added_cations_1e14_per_cm2": {"Sc": 3.63, "Zr": 3.63}, "method": "Learned potentials made this structure. NEP89 quenched the two films, and PET-MAD relaxed them, and then, with every mass set to 25 u, melted the middle of the stack at 5000 K, held it at 3200 K for 4.5 ps, cooled it to 1400 K in 9 ps and then to 100 K, and relaxed it. r²SCAN at 500 eV (PAW, Γ point, dipole correction) then relaxed it for up to 12 steps, towards 0.12 eV/Å. Atoms tagged 0 stayed where the potentials put them, and those tagged 2 moved as one body. The undoped stacks' and crystalline oxides' values were calculated beforehand in the DFT code, with the same PAW files. A threshold shift is the vacuum step of a blank, which is the same stack with a layer of HfO₂, less this stack's.", "check_against_measurements": "This method missed its check: for six elements, differences between mean shifts were 0.32 V off, where 0.25 was allowed and predicting no change gives 0.44. That supports a large change's direction, and not its size. The other quantities are unchecked. Measured with Sc alone, in other stacks: −0.05 V for a whole film of its oxide, with fixed charge taken out (Adachi et al., ECS Transactions 11(4), 157, 2007). No measured shift was compared for Zr.", "limits": "There is no silicon channel, gate metal or fixed charge, and the layer was put at the interface by hand. The potentials have no explicit long-range electrostatics. PET-MAD's energies favour large dipoles more than r²SCAN's do, so it probably exaggerates differences between layers. The slab's free faces can set its gap. The melt's height is fixed by an assumed volume for each oxide, which the added thickness mostly repeats.", "note": "This is one small glass. Its step scatters from glass to glass by 0.6 to 1.2 V, depending on the layer, so only the mean of many is a prediction. A state's shares are as the DFT code divides it among the atoms, and another division would give other shares.", "zero_of_the_shifts": "The blank only adds HfO₂ to HfO₂, which should shift nothing, yet its vacuum step lies 0.26 ± 0.05 V from that of the stack with no layer, for an unknown cause. So the zero of these shifts is unsure by about that much, and those from the blank were mostly more negative than the measured ones. This layer's mean shift is negative from the blank and positive from the stack with no layer, so the calculation doesn't show which way it moves a threshold.", "threshold_shift_of_all_cells_V": {"mean": -0.01, "standard_error": 0.059, "cells": 127, "mean_from_the_stack_with_no_layer": 0.251}, "r2SCAN": {"vacuum_step_hafnia_less_silica_eV": -0.852, "slab_gap_eV": 4.232, "highest_filled_state_shares": {"O": 0.94, "Si": 0.0, "Hf": 0.04, "Zr": 0.0, "Sc": 0.01}, "lowest_empty_state_shares": {"O": 0.37, "Si": 0.01, "Hf": 0.33, "Zr": 0.21, "Sc": 0.08}, "threshold_shift_V": -0.825, "largest_force_left_eV_per_angstrom": 0.087, "dopants": {"Sc": {"effective_coordination_number": 5.08, "oxygen_bond_angstrom": 2.089, "share_of_its_oxygens_on_Si": 0.24, "share_of_its_oxygens_on_Hf": 0.71}, "Zr": {"effective_coordination_number": 5.44, "oxygen_bond_angstrom": 2.09, "share_of_its_oxygens_on_Si": 0.14, "share_of_its_oxygens_on_Hf": 0.86}}, "Si_O_Si_bridges": 43, "oxygens_on_one_Si": 10, "O_O_bonds": 0}, "structure_from_the_learned_potentials": {"cell_angstrom": [10.5, 10.5, 29.0], "elements": "O O O O Si O O Si Si Si O O Si O O O O Si Si O O O O O Si Si O Si O O O O O Si Si Si O Si Si Si Si O O O O O O Si O O O O O O O O O O Si Si Si O O Si O O Si O O O Si O O O Hf O O Hf O O O Hf O O Hf O Hf Hf O O O O Hf Hf Hf O O O Hf Hf O O O O O O O Hf Hf Hf Hf O O Hf Hf O O O O Hf O O Hf Hf O Hf O Hf O O O Hf O O O O O O Hf O O O O O O O O O O O O O O O O O Zr Sc Zr O Sc Sc Zr Sc O Zr", "tags": "0100101111100111011011101001101010000000011100100110101000010000011011102121121212222122211211122112222222111111122211111211211212121212222212111111111111111111111111", "positions_angstrom": [[6.782, 2.084, 7.474], [10.083, 7.35, 10.14], [2.41, 1.189, 8.271], [6.141, 0.869, 5.234], [1.738, 5.068, 12.02], [6.708, 7.78, 6.502], [5.49, 6.986, 12.194], [9.748, 1.165, 11.901], [10.182, 5.708, 9.72], [5.858, 8.37, 11.416], [5.723, 1.768, 13.152], [4.824, 8.987, 5.355], [7.979, 6.825, 6.921], [9.274, 1.691, 14.908], [5.035, 5.611, 10.076], [0.375, 4.299, 17.539], [10.348, 5.186, 8.156], [3.11, 9.545, 10.614], [8.442, 7.244, 9.836], [9.706, 1.882, 7.876], [2.491, 9.375, 12.071], [7.315, 10.401, 15.003], [8.537, 5.588, 10.045], [5.014, 4.557, 7.671], [5.85, 3.304, 13.63], [10.426, 5.354, 6.54], [1.465, 5.712, 6.089], [8.941, 3.076, 13.944], [2.203, 9.212, 9.32], [2.702, 5.34, 8.366], [0.774, 5.053, 10.697], [10.083, 3.88, 5.984], [0.757, 0.9, 12.421], [9.359, 0.531, 8.711], [7.016, 2.098, 5.861], [4.957, 0.007, 5.962], [5.346, 5.989, 5.412], [6.513, 0.741, 8.331], [1.21, 9.049, 7.994], [5.143, 7.518, 6.022], [9.977, 2.309, 6.33], [7.233, 8.052, 10.534], [1.811, 1.082, 16.215], [9.335, 2.684, 12.416], [9.336, 6.486, 6.045], [7.905, 10.429, 8.35], [3.273, 0.787, 10.577], [2.366, 6.455, 7.239], [0.948, 1.643, 5.995], [6.103, 9.498, 12.501], [5.405, 1.333, 9.42], [7.331, 5.355, 7.11], [3.165, 5.793, 11.738], [8.602, 1.874, 5.521], [3.705, 3.315, 9.528], [1.222, 7.476, 7.785], [6.362, 3.542, 5.461], [3.753, 7.246, 6.885], [2.174, 0.802, 6.675], [4.771, 5.639, 11.703], [5.979, 4.816, 6.391], [10.334, 9.829, 8.27], [5.356, 10.391, 7.56], [4.13, 4.898, 8.987], [1.809, 9.721, 6.647], [4.897, 3.541, 14.916], [3.766, 1.706, 9.276], [3.577, 0.885, 5.855], [9.493, 0.913, 10.304], [5.373, 4.345, 12.447], [8.776, 0.138, 14.397], [8.545, 7.534, 8.24], [7.609, 5.58, 21.939], [9.419, 4.233, 19.819], [2.357, 6.699, 22.236], [2.409, 6.981, 20.017], [0.554, 7.05, 18.132], [9.359, 1.448, 22.237], [9.34, 9.444, 20.007], [7.606, 8.106, 21.747], [2.36, 9.518, 19.868], [4.107, 4.115, 23.336], [4.099, 2.859, 21.753], [5.857, 8.072, 23.699], [2.356, 1.45, 22.237], [2.552, 6.194, 16.262], [5.859, 6.698, 22.231], [4.106, 9.364, 23.334], [2.36, 5.265, 23.766], [3.66, 1.956, 17.901], [9.398, 6.884, 20.064], [0.604, 8.105, 21.75], [9.32, 0.373, 18.623], [10.382, 8.421, 16.459], [4.172, 8.456, 19.546], [5.86, 5.264, 23.76], [0.605, 2.856, 21.755], [5.767, 1.767, 20.072], [5.38, 10.476, 14.069], [5.858, 1.448, 22.236], [9.358, 2.82, 23.708], [2.355, 8.072, 23.705], [5.857, 0.012, 23.762], [2.358, 0.014, 23.764], [4.107, 0.333, 21.944], [7.607, 2.856, 21.752], [7.663, 1.376, 18.099], [9.284, 5.591, 18.334], [7.477, 2.924, 19.567], [0.577, 3.129, 19.692], [4.162, 3.058, 19.599], [5.86, 7.054, 20.112], [9.926, 9.674, 14.937], [0.607, 9.361, 23.334], [7.608, 9.36, 23.333], [9.358, 0.011, 23.764], [3.632, 9.567, 17.737], [2.288, 1.681, 20.05], [7.656, 6.834, 18.146], [0.451, 2.606, 16.226], [8.415, 9.364, 17.491], [7.608, 0.331, 21.946], [2.286, 0.453, 18.315], [6.443, 10.12, 17.09], [9.356, 8.069, 23.702], [0.67, 8.319, 19.71], [9.918, 6.555, 15.939], [7.609, 4.114, 23.332], [4.207, 4.511, 18.071], [9.356, 5.263, 23.762], [6.022, 9.418, 19.037], [0.608, 4.112, 23.339], [2.246, 4.232, 19.667], [5.856, 2.823, 23.704], [3.891, 9.103, 14.428], [0.608, 0.329, 21.944], [0.609, 5.578, 21.946], [2.356, 2.823, 23.709], [9.359, 6.697, 22.232], [4.099, 8.108, 21.75], [0.334, 1.761, 18.136], [4.106, 5.582, 21.945], [9.306, 1.719, 20.161], [1.997, 3.596, 15.545], [5.198, 0.863, 15.991], [3.295, 1.064, 14.006], [7.431, 3.597, 14.016], [1.65, 8.533, 15.609], [5.882, 4.23, 19.932], [0.534, 9.701, 18.027], [9.994, 3.959, 14.804], [4.592, 8.846, 10.457], [1.105, 5.874, 13.277], [7.637, 4.324, 18.04], [5.712, 8.586, 16.216], [2.066, 3.548, 12.392], [0.987, 5.518, 15.198], [2.528, 1.729, 12.292], [2.58, 5.742, 18.275], [4.204, 7.061, 18.1], [5.949, 5.598, 18.511], [3.745, 8.138, 16.229], [3.677, 2.237, 15.829], [2.092, 9.75, 14.015], [8.774, 0.189, 12.777], [7.639, 8.201, 19.593]]}, "structure_after_r2SCAN": {"cell_angstrom": [10.5, 10.5, 29.0], "elements": "O O O O Si O O Si Si Si O O Si O O O O Si Si O O O O O Si Si O Si O O O O O Si Si Si O Si Si Si Si O O O O O O Si O O O O O O O O O O Si Si Si O O Si O O Si O O O Si O O O Hf O O Hf O O O Hf O O Hf O Hf Hf O O O O Hf Hf Hf O O O Hf Hf O O O O O O O Hf Hf Hf Hf O O Hf Hf O O O O Hf O O Hf Hf O Hf O Hf O O O Hf O O O O O O Hf O O O O O O O O O O O O O O O O O Zr Sc Zr O Sc Sc Zr Sc O Zr", "tags": "0100101111100111011011101001101010000000011100100110101000010000011011102121121212222122211211122112222222111111122211111211211212121212222212111111111111111111111111", "positions_angstrom": [[6.782, 2.084, 7.474], [9.959, 7.244, 10.22], [2.41, 1.189, 8.271], [6.141, 0.869, 5.234], [1.597, 4.836, 11.928], [6.708, 7.78, 6.502], [5.302, 6.902, 12.239], [9.49, 0.996, 11.922], [10.068, 5.63, 9.71], [5.709, 8.25, 11.41], [5.426, 1.642, 13.082], [4.824, 8.987, 5.355], [7.979, 6.825, 6.921], [8.833, 1.435, 14.792], [4.969, 5.631, 10.102], [0.016, 3.979, 17.359], [10.348, 5.186, 8.156], [3.054, 9.56, 10.606], [8.337, 7.168, 9.826], [9.706, 1.882, 7.876], [2.367, 9.61, 12.044], [6.902, 10.149, 14.881], [8.411, 5.506, 9.937], [5.014, 4.557, 7.671], [5.538, 3.165, 13.581], [10.426, 5.354, 6.54], [1.465, 5.712, 6.089], [8.56, 2.849, 13.867], [2.152, 9.215, 9.326], [2.702, 5.34, 8.366], [0.629, 4.869, 10.621], [10.083, 3.88, 5.984], [0.412, 0.756, 12.656], [9.359, 0.531, 8.711], [7.016, 2.098, 5.861], [4.957, 0.007, 5.962], [5.346, 5.989, 5.412], [6.513, 0.741, 8.331], [1.21, 9.049, 7.994], [5.143, 7.518, 6.022], [9.977, 2.309, 6.33], [7.095, 7.926, 10.536], [1.387, 0.667, 15.933], [8.962, 2.498, 12.34], [9.336, 6.486, 6.045], [7.905, 10.429, 8.35], [3.293, 0.771, 10.534], [2.366, 6.455, 7.239], [0.948, 1.643, 5.995], [5.874, 9.4, 12.478], [5.418, 1.335, 9.421], [7.331, 5.355, 7.11], [2.983, 5.664, 11.692], [8.602, 1.874, 5.521], [3.719, 3.317, 9.497], [1.222, 7.476, 7.785], [6.362, 3.542, 5.461], [3.753, 7.246, 6.885], [2.174, 0.802, 6.675], [4.594, 5.565, 11.705], [5.979, 4.816, 6.391], [10.334, 9.829, 8.27], [5.356, 10.391, 7.56], [4.13, 4.898, 8.987], [1.809, 9.721, 6.647], [4.601, 3.404, 14.876], [3.781, 1.715, 9.27], [3.577, 0.885, 5.855], [9.488, 0.847, 10.305], [5.148, 4.246, 12.417], [8.347, -0.112, 14.253], [8.545, 7.534, 8.24], [7.143, 5.209, 21.716], [8.976, 3.857, 19.586], [1.891, 6.328, 22.012], [1.938, 6.598, 19.801], [0.097, 6.696, 17.908], [8.893, 1.076, 22.014], [8.891, 9.078, 19.8], [7.141, 7.735, 21.524], [1.92, 9.136, 19.657], [3.641, 3.744, 23.112], [3.633, 2.488, 21.529], [5.392, 7.701, 23.475], [1.891, 1.079, 22.014], [2.168, 5.878, 16.083], [5.394, 6.327, 22.007], [3.641, 8.994, 23.11], [1.894, 4.894, 23.542], [3.164, 1.59, 17.74], [8.943, 6.508, 19.834], [0.138, 7.734, 21.526], [8.888, 0.012, 18.42], [9.914, 8.085, 16.264], [3.751, 8.073, 19.346], [5.395, 4.893, 23.536], [0.14, 2.485, 21.531], [5.307, 1.404, 19.849], [4.963, 10.346, 13.97], [5.393, 1.077, 22.012], [8.892, 2.449, 23.484], [1.889, 7.701, 23.482], [5.392, -0.359, 23.539], [1.893, -0.357, 23.54], [3.641, -0.038, 21.72], [7.141, 2.485, 21.528], [7.22, 1.0, 17.911], [8.834, 5.219, 18.119], [7.031, 2.558, 19.338], [0.149, 2.761, 19.477], [3.714, 2.699, 19.398], [5.412, 6.674, 19.888], [9.487, 9.422, 14.804], [0.142, 8.99, 23.111], [7.142, 8.989, 23.109], [8.893, -0.36, 23.54], [3.235, 9.215, 17.551], [1.795, 1.29, 19.844], [7.206, 6.453, 17.92], [0.093, 2.252, 16.024], [7.974, 8.98, 17.317], [7.143, -0.04, 21.722], [1.849, 0.053, 18.117], [6.01, 9.778, 16.934], [8.891, 7.698, 23.478], [0.221, 7.948, 19.497], [9.477, 6.236, 15.704], [7.144, 3.743, 23.109], [3.742, 4.099, 17.785], [8.891, 4.892, 23.538], [5.584, 9.049, 18.867], [0.143, 3.742, 23.115], [1.828, 3.859, 19.482], [5.391, 2.452, 23.48], [3.443, 9.013, 14.395], [0.143, -0.042, 21.721], [0.144, 5.207, 21.722], [1.891, 2.452, 23.486], [8.894, 6.326, 22.009], [3.633, 7.737, 21.526], [-0.087, 1.406, 17.897], [3.641, 5.211, 21.721], [8.872, 1.355, 19.935], [1.64, 3.279, 15.41], [4.833, 0.634, 15.905], [3.038, 1.002, 13.964], [7.104, 3.464, 13.996], [1.196, 8.225, 15.449], [5.422, 3.87, 19.673], [0.093, 9.344, 17.835], [9.674, 3.663, 14.691], [4.453, 8.726, 10.439], [0.865, 5.574, 13.168], [7.199, 3.939, 17.807], [5.305, 8.242, 16.048], [1.953, 3.309, 12.207], [0.594, 5.222, 15.056], [2.254, 1.433, 12.217], [2.122, 5.365, 18.078], [3.765, 6.678, 17.911], [5.494, 5.23, 18.244], [3.349, 7.802, 16.031], [3.369, 2.106, 15.75], [1.648, 9.752, 14.156], [8.427, -0.017, 12.633], [7.199, 7.82, 19.373]]}, "run_times": ["melt and quench of 2 cells with the learned potential PET-MAD, 64 runs (166 atoms): 2,042 to 5,586 s each on 4 vCPUs (AMD EPYC, Intel Xeon).", "r²SCAN relaxation, 128 runs (166 atoms): 121 to 901 s each on 16 vCPUs (AMD EPYC, Intel Xeon).", "HSE06 single point, 4 runs (166 atoms): 577 to 1,641 s each on 16 vCPUs (AMD EPYC, Intel Xeon)."]}